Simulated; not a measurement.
{"formula": "CaAu5Zn2", "space_group": "Immm", "property": "orbital make-up of the electronic states", "method": {"name": "r²SCAN, with Löwdin's projections of the states", "program": "our DFT code", "known_error": "In our tests on 61 crystals, our DFT code and VASP agreed within 0.05 eV on a centre and 1 point on a share nine times in ten, but another choice of orbitals often changes a share by 10 to 60% of itself, and typically moves a centre by 0.1 eV, or by 0.3 for an early metal's d and 0.7 for a metal's p."}, "notes": ["Our DFT code projects the states on free atoms' orbitals, made orthogonal by Löwdin's method, and our own script averages over energy, so counts and shares are approximate.", "A shell's centre is the mean energy of the middle 80% of its filled states, over all its element's atoms, and its marks are the means around their 10% and 90% points. Its count includes its share of the bonds, so a formally empty shell has one too.", "In our tests against measurement (in arXiv:1505.05245 and arXiv:2007.11150), r²SCAN put the d states of Zn and Cd 1.6 to 3.2 eV too high.", "Energies are from the Fermi level, and states are counted down to −12 eV, or −17 for Zn 3d. A shell may have gaps between its marks, so its centre is a mean and needn't be a level. Weight in a distant band can pull a mark far out, and the centre too.", "Densities of states are of both spins, and are converged to about 5%, except beside narrow peaks and in dips. Those at the Fermi level are averaged over about 0.1 eV, so beside a steep edge they take in its tail.", "The empty d shell of Ca is projected on for the shares, and not for the counts.", "The d shell of Ca is wide enough to take in part of the neighbours' states, so its weight at the Fermi level can be too high.", "These states are calculated without spin–orbit coupling, which would split Au 5d."], "caution": "Some of these results are doubtful; see the notes after them.", "structure": {"cell": {"a": 3.977, "b": 7.272, "c": 10.691}, "sites": [["Ca", "2a", 0, 0, 0], ["Au", "2d", 0.5, 0, 0.5], ["Au", "8l", 0, 0.2069, 0.3636], ["Zn", "4j", 0.5, 0, 0.2564]], "relaxed_in": "r²SCAN", "starting_structure": "a calculated one from the Alexandria database"}, "values": {"filled_shells": {"Au 5d": {"electrons_per_atom": 9.8, "centre_eV": -4.55, "lower_mark_eV": -6.3, "upper_mark_eV": -3.1}, "Zn 3d": {"electrons_per_atom": 10.0, "centre_eV": -7.6, "lower_mark_eV": -7.8, "upper_mark_eV": -6.4}}, "states_at_the_fermi_level_per_eV_per_atom": 0.32, "mean_states_per_eV_per_atom_in_ranges_from_the_fermi_level": {"−1.5 to 0 eV": 0.31, "−0.3 to 0 eV": 0.33, "0 to 0.3 eV": 0.34, "0 to 1.5 eV": 0.34}, "shares_at_the_fermi_level_percent": {"Au 5d": 15, "Ca 3d": 14, "the rest": 70}, "states_at_the_fermi_level_per_eV_per_atom_of_its_element": {"Ca 3d": 0.37, "Au 5d": 0.078, "Zn 3d": 0.006}}, "ground_state": {"method": "r²SCAN", "program": "our DFT code", "energy_above_hull_meV_per_atom": 100, "magnetic_order": "none"}, "notes_on_the_results": {"notes": ["Within 1.5 eV of the Fermi level the density of states, per eV and atom and averaged over about 0.1 eV, is highest (0.39) at +0.40 eV. Within 1.5 eV of the Fermi level it is lowest (0.22) at −1.35 eV.", "The rest of the states lies in shells that aren't named, such as most elements' outer s, or in no orbital, as between the atoms. At the Fermi level it is so large that the named shells are a poor description. Most metals' empty p shells aren't projected on, so their neighbours' counts and shares take in part of that weight."]}, "run_times": {"this_property": ["Our DFT code, r²SCAN single point with density of states, 2 runs (8 atoms, 10×10×10 k-mesh, 19×19×19 k-mesh for the density of states): 48 to 79 s each on 16 vCPUs (AMD EPYC).", "Of these, the runs added for the analysis of the shells (methods run: r²SCAN) used 13 vCPU-minutes.", "Of these, the runs added for the analysis of the Fermi level (methods run: r²SCAN) used 21 vCPU-minutes.", "A calculation may also rest on runs that weren't added for it."]}}